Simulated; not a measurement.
{"formula": "Ta2SnB", "space_group": "P6_3/mmc", "property": "Mössbauer parameters", "of": {"nucleus": "119Sn"}, "method": {"name": "r²SCAN", "program": "dft", "known_error": "In our tests its isomer shifts missed 27 measured ones by 0.12 mm/s on average, and its splittings were typically a quarter off, and too large for tin(II)."}, "notes": ["The parameters are for atoms at rest. Velocities are for the γ ray of 23.87 keV. The splitting has the sign of eQVzz, for the excited level's tabulated quadrupole moment Q of −132 mb (Stone, IAEA, INDC(NDS)-0833, 2021).", "The isomer shift is against CaSnO₃ or SnO₂, from the density at the nucleus by a straight line that is fitted to the measured shifts of 27 sites. How well it ranks similar crystals hasn't been tested.", "Spin–orbit coupling is left out, which can move the gradients at and beside Ta and Sn. In our tests it moved some heavy elements' by next to nothing, and Bi's in Bi₂Se₃ by over half.", "The remaining notes are on the crystal's structure and ground state.", "r²SCAN puts grey tin, the reference for Sn, about 0.1 eV per atom too far below white tin, the metal (against the real difference in Mehl et al., arXiv:2010.07168). So a metal's formation energy can be about 0.1 eV too high for each Sn atom, as our fit to measured intermetallics also finds, with a wide scatter. That changes its energy above the hull only where elemental Sn is a competing phase."], "values": {"sites": {"Sn": {"isomer_shift_mm_per_s": 1.86, "quadrupole_splitting_mm_per_s": 2.02, "Vzz_1e21_V_per_m2": -24.3, "asymmetry": 0, "Vzz_axis": "along c"}}}, "structure": {"cell": {"a": 3.267, "c": 13.971}, "sites": [["Ta", "4f", "1/3", "2/3", 0.5869], ["Sn", "2c", "1/3", "2/3", 0.25], ["B", "2a", 0, 0, 0]], "relaxed_in": "r²SCAN", "starting_structure": "a calculated one from the Open Quantum Materials Database"}, "ground_state": {"method": "r²SCAN", "program": "dft", "energy_above_hull_meV_per_atom": 58, "magnetic_order": "none"}, "notes_on_the_results": {"notes": ["By Löwdin's projections, Sn's valence shell holds 1.37 s and 2.81 p electrons, of which the p orbital along the axis of Vzz holds 1.14 electrons, and the two across it 0.84 each on average. These counts move charge from anions to cations, so they compare only between sites with like neighbours, and to about 0.03 electron. In our tests such counts followed large changes of a gradient, but not always those of about 10%. In a few test crystals an s electron was worth about +3.6 mm/s of shift, and a p electron −0.4."]}, "run_times": {"this_property": ["r²SCAN single point with electric field gradients (8 atoms, 3,750 k-points): 10 s on 16 vCPUs (AMD EPYC).", "r²SCAN single point with electric field gradients (8 atoms, 1,805 k-points): 14 s on 4 vCPUs (AMD EPYC).", "r²SCAN single point (8 atoms, 900 k-points): 13 s on 4 vCPUs (AMD EPYC).", "Together these used 4.5 vCPU-minutes."]}}